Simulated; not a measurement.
{"formula": "Ba2PdAuAl4", "space_group": "Amm2", "property": "electric field gradients and quadrupole couplings", "method": {"name": "r²SCAN", "program": "our DFT code", "known_error": "These runs use's own PAW data, which differ from the ground state's."}, "notes": ["The gradients are for atoms at rest. Vzz is the tensor's principal value of largest size. A coupling is the size of eQVzz/h, for the isotope's tabulated quadrupole moment Q (Stone, IAEA, INDC(NDS)-0833, 2021). A site's number counts its element's sites in the structure's order.", "Spin–orbit coupling is left out, which can move the gradients at and beside Au. In our tests it moved some heavy elements' by next to nothing, and Bi's in Bi₂Se₃ by over half."], "caution": "Some of these results are doubtful; see the notes after them.", "values": {"sites": {"Ba1": {"Vzz_1e21_V_per_m2": 14.4, "asymmetry": 0.83, "isotope": "137Ba", "quadrupole_coupling_size_MHz": 82.4, "highest_NQR_line_MHz": 45.8}, "Ba2": {"Vzz_1e21_V_per_m2": 13.6, "asymmetry": 0.87, "isotope": "137Ba", "quadrupole_coupling_size_MHz": 77.9, "highest_NQR_line_MHz": 43.6}, "Pd": {"Vzz_1e21_V_per_m2": 5.54, "asymmetry": 0.29, "isotope": "105Pd", "quadrupole_coupling_size_MHz": 88.4, "highest_NQR_line_MHz": 26.1}, "Au": {"Vzz_1e21_V_per_m2": 20.4, "asymmetry": 0.56, "Vzz_axis": "along c", "isotope": "197Au", "quadrupole_coupling_size_MHz": 270, "highest_NQR_line_MHz": 142}, "Al1": {"Vzz_1e21_V_per_m2": 2.56, "asymmetry": 0.19, "isotope": "27Al", "quadrupole_coupling_size_MHz": 9.07, "highest_NQR_line_MHz": 2.7}, "Al2": {"Vzz_1e21_V_per_m2": 2.07, "asymmetry": 0.19, "isotope": "27Al", "quadrupole_coupling_size_MHz": 7.34, "highest_NQR_line_MHz": 2.19}}}, "structure": {"cell": {"a": 7.456, "b": 4.303, "c": 12.508}, "sites": [["Ba", "2a", 0, 0, 0], ["Ba", "2b", 0.5, 0, 0.0843], ["Pd", "2a", 0, 0, 0.2655], ["Au", "2b", 0.5, 0, 0.8138], ["Al", "4c", 0.1821, 0, 0.7286], ["Al", "4c", 0.3084, 0, 0.354]], "relaxed_in": "r²SCAN", "starting_structure": "a calculated one from the Open Quantum Materials Database"}, "ground_state": {"method": "r²SCAN", "program": "our DFT code", "energy_above_hull_meV_per_atom": 11, "magnetic_order": "none"}, "notes_on_the_results": {"notes": ["By Löwdin's projections in our DFT code, Au's d orbitals hold 9.54 electrons, and dxy + dx²−y² − (dxz + dyz)/2 − dz² is −0.08, with z along the axis of Vzz. These counts move charge from anions to cations, so they compare only between sites with like neighbours, and to about 0.03 electron. A positive imbalance makes Vzz more positive, but uneven p orbitals, which aren't counted, often outweigh it.", "The gradient at Pd is what is left of large parts that cancel. In our repeats of gradients over 0.3 × 10²¹ V/m² that passed our other checks, our DFT code's and VASP's sizes differed by over a quarter at 3 of 36 sites of Pd.", "The gradient at Au is less sure than the known error says. Those of linear gold(I) were 11 to 38% too small, and those of square-planar gold(III) up to 1.9 mm/s off, most of all where the measured one is near zero.", "At Ba1, Ba2, Pd, Al1 and Al2, a coarser mesh of k-points may change the gradient by up to a quarter, or by 0.04 × 10²¹ V/m² where it is small.", "Where the asymmetry is near 1, Vzz's sign and axis say little."]}, "run_times": {"this_property": ["Our DFT code, r²SCAN single point with electric field gradients (8 atoms, 2,100 k-points): 3.0 min on 4 vCPUs (Intel Xeon).", "Our DFT code, r²SCAN single point with electric field gradients on a coarser k-mesh as a check (8 atoms, 900 k-points): 1.9 min on 4 vCPUs (Intel Xeon).", "Our DFT code, r²SCAN single point (8 atoms, 480 k-points): 35 s on 4 vCPUs (AMD EPYC).", "Together these used 22 vCPU-minutes."]}}